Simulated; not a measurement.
{"formula": "C23H19N3S2", "space_group": "C2", "property": "Bader charges", "method": {"name": "r²SCAN+rVV10, with Bader's analysis of the density", "program": "our DFT code", "known_error": "In our tests on over 100 crystals, our DFT code's and VASP's mean charges of an element differed by 0.01 e in the median, and by about 0.3 e at most, in perchlorates, where our DFT code's match a calculation with all the electrons."}, "notes": ["Sites are numbered by element in the order of the structure's list, and are given only where an element's atoms differ by 0.05 e or more.", "A Bader charge is not an oxidation state: in a salt it's usually smaller, and in an alloy it also counts how the atoms share the space.", "Our own script averages the atoms' charges, and gives any maximum of the density on a bond between two like atoms of a non-metal or metalloid to those atoms.", "The remaining notes are on the crystal's structure and ground state.", "In a crystal of molecules, the gap in r²SCAN+rVV10 was typically 35 to 45% narrower than by G₀W₀ in our tests."], "values": {"mean_charges_e": {"C": 0.1, "H": 0.06, "N": -1.23, "S": 0.06}, "charges_of_unlike_sites_e": {"C1": -0.02, "C2": 0.6, "C3": -0.01, "C4": 0.63, "C5": -0.11, "C6": 0.39, "C7": -0.05, "C8": -0.04, "C9": -0.06, "C10": -0.04, "C11": -0.04, "C12": -0.05, "H1": 0.09, "H2": 0.09, "H3": 0.06, "H4": 0.05, "H5": 0.07, "H6": 0.03, "H7": 0.07, "H8": 0.05, "H9": 0.06, "H10": 0.07, "N1": -1.28, "N2": -1.21}, "mean_basin_volumes_Å3": {"C": 10.1, "H": 6.5, "N": 15.2, "S": 25.7}}, "structure": {"cell": {"a": 22.947, "b": 7.492, "c": 5.464, "beta": 102.39}, "sites": [["C", "2a", 0, 0, 0], ["C", "4c", 0.03, 0.2798, 0.8576], ["C", "4c", 0.0308, 0.0938, 0.8492], ["C", "4c", 0.0643, 0.3861, 0.7116], ["C", "4c", 0.1026, 0.638, 0.4914], ["C", "4c", 0.1306, 0.4523, 0.4716], ["C", "4c", 0.1861, 0.9331, 0.1247], ["C", "4c", 0.1948, 0.4417, 0.6174], ["C", "4c", 0.2016, 0.0182, 0.3562], ["C", "4c", 0.2106, 0.3582, 0.8498], ["C", "4c", 0.2301, 0.8536, 0.0221], ["C", "4c", 0.2391, 0.522, 0.5158], ["H", "2a", 0, 0.8554, 0], ["H", "4c", 0.0553, 0.0279, 0.7264], ["H", "4c", 0.0679, 0.6663, 0.3253], ["H", "4c", 0.1302, 0.4262, 0.2739], ["H", "4c", 0.1356, 0.7447, 0.5203], ["H", "4c", 0.1398, 0.9277, 0.0263], ["H", "4c", 0.1676, 0.0805, 0.4382], ["H", "4c", 0.177, 0.2925, 0.9299], ["H", "4c", 0.2188, 0.7857, 0.8431], ["H", "4c", 0.2273, 0.5874, 0.3348], ["N", "2a", 0, 0.3715, 0], ["N", "4c", 0.0941, 0.319, 0.5624], ["S", "4c", 0.0671, 0.6203, 0.757]], "relaxed_in": "r²SCAN+rVV10", "starting_structure": "a measured one from the Crystallography Open Database"}, "ground_state": {"method": "r²SCAN+rVV10", "program": "our DFT code", "energy_above_hull_meV_per_atom": 204, "magnetic_order": "none"}, "run_times": {"this_property": ["Our DFT code, r²SCAN+rVV10 single point with Bader charges (47 atoms, 96 k-points): 31 s on 16 vCPUs (AMD EPYC)."]}}